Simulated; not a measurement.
{"title": "Selective deposition: AlEt₃ [triethylaluminium] on a layer of the inhibitor aniline on bare W(110)", "layer": {"each_molecule_binds_by": "aniline → C₆H₆N* + ½ H₂", "molecules_in_the_full_cell": 4, "molecules_per_nm2": 2.7, "note": "The layer is taken as given here, whether or not it would form and last at a process's temperature."}, "notation": "A star marks what is bound to the surface, and an inhibitor's group is written as its formula in square brackets.", "series": [{"series": "Selective deposition: AlEt₃ [triethylaluminium] on a layer of aniline on each surface", "what_changes": "the surface"}, {"series": "Selective deposition: each precursor on a layer of aniline on bare W(110)", "what_changes": "the precursor"}, {"series": "Selective deposition: AlEt₃ [triethylaluminium] on a layer of each inhibitor on bare W(110)", "what_changes": "the inhibitor"}], "method": {"slab": "The slab was cut from the bulk crystal, with 4 atomic layers. The lowest 2 are held at the bulk's places. Its pattern was then repeated in a wider cell. Learned potentials proposed the layer's packing. For this record DFT relaxed all but the 42 held atoms of the slab's 136 (W₈₄C₂₄H₂₄N₄), in a periodic cell of 12.94 by 12.94 Å at 118° (1.48 nm²) that is 27.5 Å high. Those atoms and that height are the full layer's.", "dft": "Plane-wave PAW DFT, with a cutoff of 510 eV (around which the plane waves fade out), a 2×2 mesh of k-points shifted from Γ by 0.5 and 0.5 of a step, Gaussian smearing of 0.2 eV and a dipole correction. Each gas is one molecule in a box, at the same cutoff. Structures were converged on r²SCAN+rVV10's own forces, to 0.05 eV/Å, or at worst 0.1, unless a doubt says otherwise, by our optimiser, in which a learned potential only chooses the next point. Each energy is then a single point with a search for lower electronic states, magnetic ones included. The values in optB88-vdW and rev-vdW-DF2 are such single points on r²SCAN+rVV10's structures, and not those methods' own minima or saddles.", "search": "The structures were proposed by the potential PET-MAD (PET-MAD-S 1.6, learned from r²SCAN without spin), with D3(BJ) added. For binding, the whole precursor was dropped on the layer from up to 32 starts, and the lowest were briefly annealed with the layer. A reaction's own start counts as bound too, unless the potential's way in to it has a hump that would hinder it. A lower start behind such a hump is noted, or listed as a reaction if it binds by over 1.8 eV. Each search's energies count from the lowest, in DFT, of a few forms of the layer alone, among them any lower one that it had itself made. These reactions were searched, unless a note says otherwise: the sort that is fastest on the clean face and up to two others, at the roomiest places that the layer leaves, and the likeliest of a few sorts of attack on the inhibitor. For each, the precursor was lowered into the layer from up to 32 starts, held with its bonds half made, and annealed. The lowest structures were climbed to saddles, or scanned along those bonds. Where the top was low, the precursor was also drawn back out by stages, to look for a higher point on its way in. DFT then converged the best path's top and its products, but didn't follow the path between them. A saddle has a negative curvature in DFT along the reacting bonds, and may have soft unstable motions besides. Where none was reached, the top is a structure that springs held, without the springs' energy, which can lie above or below the true saddle. Where the way in has a top too, the values are for the one whose free energy at 500 K is estimated to be higher, and each rate takes whichever is higher by its own method and temperature. A second learned potential also annealed some of the best structures, and its structure is used where DFT found that clearly lower. A lower pose or path, or another reaction altogether, may exist.", "states": "All of these are r²SCAN+rVV10's, unless a key names another method. An atom's number is its place in the cell, and a bonded neighbour is any atom within about 1.3 times the sum of the covalent radii, which at a saddle can be a mere contact. Energies count from the surface before the step, with any arriving gas far away. Bader's charges are left out where their basins were doubtful, and on a slab with covalent bonds between like atoms, where their signs can mislead. Löwdin's are on another scale, and are too positive by the electrons that their orbitals miss, as their mean shows. The dipole is the whole cell's, and is positive where its positive end is on top. The room above a site is the mean distance to the inhibitors' nearest heavy atom from points 1.5, 3 and 4.5 Å above it, each counted up to 6 Å. Positions are those of the precursor and the atoms that hold it, with the vacuum along +z.", "rates": "Rates are by transition-state theory, from each named method's energies on r²SCAN+rVV10's structures, with a value for each temperature. The spread is the range of the methods' logarithms. rev-vdW-DF2 and optB88-vdW are close kin, so their agreement shows little. Gases are ideal, with their translation, rigid rotation, symmetry number and spin. Estimated vibrations come from a rule of ours, which turns a gas's rigid motions into soft vibrations and is fitted to calculated ones, so their prefactors are only typical ones. On 919 calculated states, most of them outside that fit, it misses the free energy's thermal part by 12% on average (about 13-fold in a rate at 280 °C), and by far more with bulky ligands, so it's shifted to match a like calculated state where there is one. For a bulky precursor that is bonded or reacting on an insulator's layer, that shift instead comes from fits of ours to how tightly its structure is held, made on about 4,000 calculated states. With each face left out in turn, they miss those states' thermal part by 5% on average (about threefold in a rate at 250 °C). They're less sure in the most crowded states, and at a top that is no saddle. On a conductor's layer the same fits are used, and are less sure, since they were made on insulators. They're corrected there by half of their mean miss on the clean face, for that precursor or else for others. Every site is taken to cover 0.2 nm², to match the calculated one, to ignore its neighbours and to trap each molecule that strikes it while it's empty. Desorption follows from that by detailed balance. “At once” marks a constant over kT/h, about 10¹³ s⁻¹, where this theory fails and no spread is given. A reaction's rate is how fast an unreacted site is converted for good, if that were its only reaction. A product can fall back until its by-product leaves, or until a further step uses it up, which is assumed to take a second. Only the time that a site spends unreacted is counted, so a rate can exceed that step's. An H atom that splits off an arriving molecule on a metal is assumed not to return. The rate includes the wait for a molecule, so it can't exceed the collisions, and methods that all reach that limit may still differ on the barrier. Tunnelling, other conformers and a weakly bound molecule's free gliding are left out, so the spread isn't the whole error. These are single steps on an ideal face, and not rates of growth."}, "known_errors": ["This method's transition states missed our check against measurements: r²SCAN+rVV10 put 18 of 19, mostly of small molecules on silicon and metals, lower against the gas than experiments do, and was off by 0.38 eV on average (76% of their mean size, or 3.7 decades in a rate at 250 °C), and rev-vdW-DF2 by 0.30 eV (59%). A second check judged r²SCAN+rVV10's mean errors by pass marks that we fixed beforehand. Its measurements are mostly of small molecules, and its desorptions mostly of weakly bound ones, near 200 K. The 55 free-energy barriers to desorption from metals were 22% off, mostly too high, which passes, but is no better than guessing one value for all (rev-vdW-DF2 was 30% off, mostly too low, and misses). Without Au and Ag r²SCAN+rVV10's error is 32%, which would miss. The 31 on bare oxides and graphite were 18% off, which passes (rev-vdW-DF2 was 29% off, and misses). The 20 prefactors of desorption were 1.5 decades off, mostly too high, which only just passes, but is no better than guessing one value for all. The 16 free-energy barriers to a first reaction on metals were 26% off, mostly too low, which misses (rev-vdW-DF2 was 26% off, mostly too low, and misses). The 14 free-energy barriers to a layer's decomposition on metals were 51% off, mostly too high, which misses, and is no better than guessing one value for all (rev-vdW-DF2 was 50% off, and misses). The worst was four times too high, in a perfect layer that left its fragments no free site, and 3 more layers gave no value. The 10 chances that a precursor reacts at a collision were 4.2 decades off, too high in 8, which misses, and is no better than guessing one value for all (rev-vdW-DF2 was 4.0 decades off, too high in 8, and misses). About half of those references are our estimates from the dose that saturates a face, whereas the calculation is for its best site. The 12 chances that H₂ or CH₄ reacts at a collision with a metal were 1.6 decades off, too high in 12, which passes (rev-vdW-DF2 was 1.0 decades off, too high in 10, and passes). The 43 full layers' densities were 27% off, which misses. On metals the outcome was right for 42 of 43 molecules that react on heating, and 18 of 27 that leave whole, which misses. Another 5 of its slowest cases hadn't ended. No rate was checked for a precursor of Mo, Ru or Hf, on a native oxide, or for any precursor on a layer.", "The layer is one packing in a small periodic cell, on an ideal slab, and a missing molecule repeats in every cell. A real layer has a range of gaps, and boundaries and dirt, and can spread aside to make room. A co-reactant can also change it, as by hydrolysing a silane's remaining ligands. So these numbers don't say whether a real film grows. No barrier in a layer has been checked against a measurement.", "Forty cases on layers were searched again, from another seed and with twice the effort. In r²SCAN+rVV10, 76 bound states moved by 0.06 eV on average (5% of the binding), and three were lower by 0.2 to 0.9 eV. 126 reactions' tops moved by 0.15 eV (13% of their mean distance from the gas's level): 12 were lower by 0.2 to 1.3 eV, and 14 higher by 0.2 to 1.0. So the fastest rate at 250 °C moved over a hundredfold on 17 of 75 faces. Both searches share their potentials and their rules for sites, and can miss the same path.", "Outside the rates, energies are electronic ones, extrapolated to no smearing, with no zero-point, thermal or entropy terms and no spin–orbit coupling. They hold for this slab and coverage, and the slab's size wasn't varied for this case.", "These are calculated steps on ideal slabs, and no forecast of whether or where a film grows, even where the methods agree. A rule that we built on such steps called 22 of 50 published cases of selective deposition rightly (44%), where always saying “no selectivity” gets 25."], "on_the_full_layer": {"the_layer_alone": {"room_above_the_roomiest_site_Å": 2.6, "work_function_eV": 3.13, "dipole_e_Å": 1.58}, "binding": {"value": {"quantity": "adsorption energy of the whole precursor, which is negative where it binds", "eV": {"r²SCAN+rVV10": -1.42, "optB88-vdW": -1.38, "rev-vdW-DF2": -1.13}, "agreement": "The slab's 3 methods with dispersion agree on the sign, and span 0.29 eV, or 20% of r²SCAN+rVV10's value."}, "held_by": "bonding of its Al to an inhibitor's N", "shortest_distances_Å": {"its Al to an inhibitor's N": 2.06}, "height_of_its_Al_above_the_undisturbed_layer's_highest_heavy_atom_Å": -0.4, "bader_charge_of_the_bound_molecule_e": 0.0}, "reactions": [{"sort": "scission of its Al–Et bond", "equation": "AlEt₃ → AlEt₂* + Et*", "outcome": "DFT converged a saddle. On the way in between the inhibitors, the potential found no hump that lay above both its own top of the reaction and a level 1.1 eV under the gas.", "doubts": ["Some of these results are doubtful; see the notes after them."], "values": [{"quantity": "energy of the saddle, from the layer and the gas apart", "eV": {"r²SCAN+rVV10": 0.91, "optB88-vdW": 1.16, "rev-vdW-DF2": 1.14}, "agreement": "The slab's 3 methods with dispersion agree on the sign, and span 0.25 eV, or 27% of r²SCAN+rVV10's value."}, {"quantity": "barrier, from the bound precursor to the saddle", "eV": {"r²SCAN+rVV10": 2.33, "optB88-vdW": 2.53, "rev-vdW-DF2": 2.28}, "agreement": "The slab's 3 methods with dispersion span 0.25 eV, or 11% of r²SCAN+rVV10's value."}, {"quantity": "that top less the same reaction's on the clean face, each from its own reactants apart, in its own cell and at its own best site, which needn't be the same one", "eV": {"r²SCAN+rVV10": 3.63, "optB88-vdW": 3.31, "rev-vdW-DF2": 3.4}, "agreement": "The slab's 3 methods with dispersion agree on the sign, and span 0.32 eV, or 9% of r²SCAN+rVV10's value."}, {"quantity": "reaction energy with all the products on the surface, from the layer and the gas apart", "eV": {"r²SCAN+rVV10": 0.17, "optB88-vdW": 0.72, "rev-vdW-DF2": 0.57}, "agreement": "The slab's 3 methods with dispersion agree on the sign, and span 0.55 eV, or 324% of r²SCAN+rVV10's value."}], "states": [{"state": "the reaction's top", "energy_eV": 0.91, "lengths_Å": {"Al137–C139": 2.15, "Al137–W76": 2.99, "C139–W77": 2.73}, "height_of_its_Al_above_the_undisturbed_layer's_highest_heavy_atom_Å": -1.9, "bonded_neighbours_Å": {"W76": "10 W at 2.63 to 3.19, Al137 2.99", "W77": "H143 2.12, N98 2.31, 10 W at 2.71 to 3.24", "Al137": "C146 2.02, C153 2.05, C139 2.15, W76 2.99, W81 3.30", "C139": "H144 1.09, H143 1.10, C138 1.52, Al137 2.15"}, "bader_charges_e": {"W76": -0.18, "W77": 0.32, "Al137": 2.0, "C139": -0.68}, "work_function_eV": 3.34, "dipole_e_Å": 1.4}, {"state": "the products on the surface", "energy_eV": 0.17, "lengths_Å": {"Al137–C139": 3.11, "Al137–W76": 2.81, "C139–W77": 2.31}, "height_of_its_Al_above_the_undisturbed_layer's_highest_heavy_atom_Å": -2.2, "bonded_neighbours_Å": {"W76": "H144 1.91, C139 2.55, 10 W at 2.71 to 3.21, Al137 2.81", "W77": "H143 1.90, N98 2.27, C139 2.31, 10 W at 2.69 to 3.27", "Al137": "H93 2.03, C146 2.03, C153 2.05, C87 2.08, W76 2.81, W80 3.07, W81 3.30", "C139": "H143 1.15, H144 1.24, C138 1.55, W73 2.22, W77 2.31, W76 2.55"}, "bader_charges_e": {"W76": -0.15, "W77": 0.44, "Al137": 2.2, "C139": -0.54}, "work_function_eV": 3.28, "dipole_e_Å": 1.45}], "notes_on_the_results": {"doubts": ["Its saddle wasn't followed down to the reactants and the products."]}}, {"sort": "scission of one of its C–H bonds", "equation": "AlEt₃ → C₆H₁₄Al* + H*, by C–H scission", "outcome": "DFT converged a saddle.", "doubts": ["Some of these results are doubtful; see the notes after them."], "values": [{"quantity": "energy of the saddle, from the layer and the gas apart", "eV": {"r²SCAN+rVV10": 0.22, "optB88-vdW": 0.36, "rev-vdW-DF2": 0.43}, "agreement": "The slab's 3 methods with dispersion agree on the sign, and span 0.21 eV, or 95% of r²SCAN+rVV10's value."}, {"quantity": "barrier, from the bound precursor to the saddle", "eV": {"r²SCAN+rVV10": 1.64, "optB88-vdW": 1.73, "rev-vdW-DF2": 1.56}, "agreement": "The slab's 3 methods with dispersion span 0.17 eV, or 10% of r²SCAN+rVV10's value."}, {"quantity": "that top less the same reaction's on the clean face, each from its own reactants apart, in its own cell and at its own best site, which needn't be the same one", "eV": {"r²SCAN+rVV10": 2.6, "optB88-vdW": 2.1, "rev-vdW-DF2": 2.35}, "agreement": "The slab's 3 methods with dispersion agree on the sign, and span 0.50 eV, or 19% of r²SCAN+rVV10's value."}, {"quantity": "reaction energy with all the products on the surface, from the layer and the gas apart", "eV": {"r²SCAN+rVV10": -0.96, "optB88-vdW": -0.76, "rev-vdW-DF2": -0.66}, "agreement": "The slab's 3 methods with dispersion agree on the sign, and span 0.30 eV, or 31% of r²SCAN+rVV10's value."}], "states": [{"state": "the reaction's top", "energy_eV": 0.22, "lengths_Å": {"C139–H143": 1.66, "H143–W76": 1.8, "C139–W76": 2.34}, "height_of_its_Al_above_the_undisturbed_layer's_highest_heavy_atom_Å": -1.2, "bonded_neighbours_Å": {"W76": "H143 1.80, C139 2.34, 10 W at 2.66 to 3.18", "C139": "H144 1.11, C138 1.53, W77 2.25, W76 2.34, Al137 2.33", "H143": "W76 1.80"}, "bader_charges_e": {"W76": 0.26, "C139": -0.62, "H143": -0.25}, "work_function_eV": 3.19, "dipole_e_Å": 1.52}, {"state": "the products on the surface", "energy_eV": -0.96, "lengths_Å": {"C139–H143": 2.76, "H143–W76": 1.89, "C139–W76": 2.22}, "height_of_its_Al_above_the_undisturbed_layer's_highest_heavy_atom_Å": -1.4, "bonded_neighbours_Å": {"W76": "H143 1.89, C139 2.22, 10 W at 2.68 to 3.22", "C139": "H144 1.12, C138 1.55, Al137 2.06, W76 2.22, W77 2.36", "H143": "W75 1.85, W76 1.89"}, "bader_charges_e": {"W76": 0.5, "C139": -1.03, "H143": -0.47}, "work_function_eV": 3.47, "dipole_e_Å": 1.29}], "notes_on_the_results": {"doubts": ["Its saddle wasn't followed down to the reactants and the products.", "The search moved inhibitors by up to 1.7 Å across the face, and the energies include that. No barrier to those moves was calculated, so the layer may block more than this shows."]}}, {"sort": "an attack at the inhibitor's own N–H", "equation": "[C₆H₅N]H* + AlEt₃ → [C₆H₅N]AlEt₂* + C₂H₆", "outcome": "DFT converged a saddle, which in the learned potential leads from the whole precursor to the products. On the way in between the inhibitors, the potential found no hump that lay above both its own top of the reaction and a level 1.1 eV under the gas.", "values": [{"quantity": "energy of the saddle, from the layer and the gas apart", "eV": {"r²SCAN+rVV10": -0.3, "optB88-vdW": -0.22, "rev-vdW-DF2": -0.05}, "agreement": "The slab's 3 methods with dispersion agree on the sign, and span 0.25 eV, or 83% of r²SCAN+rVV10's value."}, {"quantity": "barrier, from the bound precursor to the saddle", "eV": {"r²SCAN+rVV10": 1.12, "optB88-vdW": 1.15, "rev-vdW-DF2": 1.08}, "agreement": "The slab's 3 methods with dispersion span 0.07 eV, or 6% of r²SCAN+rVV10's value."}, {"quantity": "reaction energy with all the products on the surface, from the layer and the gas apart", "eV": {"r²SCAN+rVV10": -1.72, "optB88-vdW": -1.78, "rev-vdW-DF2": -1.52}, "agreement": "The slab's 3 methods with dispersion agree on the sign, and span 0.26 eV, or 15% of r²SCAN+rVV10's value."}, {"quantity": "reaction energy with its last product in the gas, from the layer and the gas apart", "eV": {"r²SCAN+rVV10": -1.33, "optB88-vdW": -1.33, "rev-vdW-DF2": -1.18}, "agreement": "The slab's 3 methods with dispersion agree on the sign, and span 0.15 eV, or 11% of r²SCAN+rVV10's value."}], "states": [{"state": "the reaction's top", "energy_eV": -0.3, "lengths_Å": {"H118–C139": 1.52, "Al137–N111": 1.95, "N111–H118": 1.34, "Al137–C139": 2.17}, "height_of_its_Al_above_the_undisturbed_layer's_highest_heavy_atom_Å": -0.6, "bonded_neighbours_Å": {"N111": "H118 1.34, C112 1.43, Al137 1.95, W68 2.13", "H118": "N111 1.34, Al137 1.78", "Al137": "H118 1.78, N111 1.95, C146 1.97, C153 1.99, C139 2.17", "C139": "H143 1.09, H144 1.10, C138 1.53, Al137 2.17"}, "bader_charges_e": {"N111": -1.47, "H118": 0.3, "Al137": 2.39, "C139": -0.5}, "work_function_eV": 3.44, "dipole_e_Å": 1.32}, {"state": "the products on the surface", "energy_eV": -1.72, "lengths_Å": {"H118–C139": 1.1, "Al137–N111": 1.83, "N111–H118": 3.29, "Al137–C139": 4.12}, "height_of_its_Al_above_the_undisturbed_layer's_highest_heavy_atom_Å": -0.8, "bonded_neighbours_Å": {"N111": "C112 1.43, Al137 1.83, W68 2.04", "H118": "C139 1.10", "Al137": "N111 1.83, C146 1.97, C153 1.98", "C139": "H144 1.09, H143 1.09, H118 1.10, C138 1.52"}, "bader_charges_e": {"N111": -1.57, "H118": -0.04, "Al137": 2.34, "C139": 0.05}, "work_function_eV": 3.26, "dipole_e_Å": 1.47}, {"state": "the surface without what leaves", "energy_eV": -1.33, "lengths_Å": {"Al137–N111": 1.83}, "height_of_its_Al_above_the_undisturbed_layer's_highest_heavy_atom_Å": -1.0, "bonded_neighbours_Å": {"N111": "C112 1.43, Al137 1.83, W68 2.03", "Al137": "N111 1.83, C146 1.97, C153 1.97"}, "bader_charges_e": {"N111": -1.57, "Al137": 2.37}, "work_function_eV": 3.23, "dipole_e_Å": 1.49}], "positions_Å": {"the reaction's top": "W68 5.11 2.14 12.89; N111 5.55 1.78 14.94; C112 6.20 0.53 14.73; H118 6.29 2.51 15.79; Al137 4.93 1.94 16.78; C138 8.22 3.14 16.91; C139 6.70 3.14 17.11; H140 8.67 2.19 17.22; H141 8.52 3.30 15.86; H142 8.71 3.93 17.49; H143 6.32 4.16 17.07; H144 6.52 2.80 18.14; C145 6.34 -0.45 18.05; C146 5.03 0.35 17.96; H147 7.19 0.20 18.24; H148 6.32 -1.19 18.86; H149 6.55 -0.99 17.12; H150 4.19 -0.33 17.74; H151 4.79 0.76 18.95; C152 2.30 2.46 18.04; C153 3.38 3.13 17.18; H154 2.69 2.14 19.01; H155 1.45 3.13 18.25; H156 1.89 1.57 17.55; H157 3.76 4.03 17.70; H158 2.94 3.50 16.25"}}], "rates": {"celsius": [150, 250, 350], "gas_pressure_Pa": 10, "log10_collisions_with_a_site_per_second": [4.4, 4.3, 4.3], "the_whole_molecule": {"vibrations": "estimated", "entropy_of_adsorption_J_per_mol_K_at_250_C_and_1_bar": -233, "desorption": {"log10_prefactor_per_second_at_250_C": 20.3, "arrhenius_activation_energy_eV_at_250_C": {"r²SCAN+rVV10": 1.36, "rev-vdW-DF2": 1.07, "optB88-vdW": 1.31}, "log10_rate_constant_per_second": {"r²SCAN+rVV10": [4.1, 7.2, 9.3], "rev-vdW-DF2": [7.5, 10.0, 11.6], "optB88-vdW": [4.6, 7.6, 9.6], "spread": [3.4, 2.8, 2.3]}}, "log10_share_of_sites_taken_if_it_did_not_react": {"r²SCAN+rVV10": [-0.2, -2.9, -5.0], "rev-vdW-DF2": [-3.1, -5.6, -7.3], "optB88-vdW": [-0.4, -3.3, -5.3], "spread": [2.9, 2.7, 2.3]}}, "reactions": [{"equation": "AlEt₃ → AlEt₂* + Et*", "note": "By r²SCAN+rVV10 at 150 °C its product mostly falls back, so its rate rests on the assumed further step, and would be higher if that is quicker.", "vibrations": "estimated", "over_its_transition_state_from_the_bound_molecule": {"log10_prefactor_per_second_at_250_C": 11.1, "log10_rate_constant_per_second": {"r²SCAN+rVV10": [-16.6, -11.4, -7.7], "rev-vdW-DF2": [-16.0, -10.8, -7.3], "optB88-vdW": [-19.1, -13.3, -9.4], "spread": [3.1, 2.5, 2.1]}}, "log10_rate_per_site_per_second_if_it_were_the_only_reaction": {"r²SCAN+rVV10": [-20.5, -19.7, -19.5], "rev-vdW-DF2": [-24.8, -23.5, -22.7], "optB88-vdW": [-26.8, -25.0, -23.9], "spread": [6.3, 5.3, 4.4]}}, {"equation": "AlEt₃ → C₆H₁₄Al* + H*, by C–H scission", "note": "By r²SCAN+rVV10 at 250 °C its H could return within a second, so its rate holds only if that H is carried off.", "vibrations": "estimated", "over_its_transition_state_from_the_bound_molecule": {"log10_prefactor_per_second_at_250_C": 11.7, "log10_rate_constant_per_second": {"r²SCAN+rVV10": [-6.4, -3.0, -0.6], "rev-vdW-DF2": [-5.5, -2.2, 0.0], "optB88-vdW": [-7.5, -3.9, -1.4], "spread": [2.0, 1.7, 1.4]}}, "log10_rate_per_site_per_second_if_it_were_the_only_reaction": {"r²SCAN+rVV10": [-6.6, -5.8, -5.6], "rev-vdW-DF2": [-8.6, -7.9, -7.3], "optB88-vdW": [-8.0, -7.2, -6.7], "spread": [2.0, 2.1, 1.7]}}, {"equation": "[C₆H₅N]H* + AlEt₃ → [C₆H₅N]AlEt₂* + C₂H₆, where the inhibitor's group is in square brackets", "vibrations": "estimated", "over_its_transition_state_from_the_bound_molecule": {"log10_prefactor_per_second_at_250_C": 12.5, "arrhenius_activation_energy_eV_at_250_C": {"r²SCAN+rVV10": 0.99, "rev-vdW-DF2": 0.96, "optB88-vdW": 1.03}, "log10_rate_constant_per_second": {"r²SCAN+rVV10": [0.8, 3.0, 4.5], "rev-vdW-DF2": [1.2, 3.3, 4.8], "optB88-vdW": [0.3, 2.6, 4.2], "spread": [0.9, 0.7, 0.6]}}, "log10_reverse_rate_constant_per_second": {"r²SCAN+rVV10": [-3.8, -0.8, 1.2], "rev-vdW-DF2": [-4.4, -1.3, 0.8], "optB88-vdW": [-5.4, -2.2, 0.1], "spread": [1.6, 1.4, 1.1]}, "desorption_of_its_by_product": {"log10_prefactor_per_second_at_250_C": 15.5, "arrhenius_activation_energy_eV_at_250_C": {"r²SCAN+rVV10": 0.3, "optB88-vdW": 0.36}, "log10_rate_constant_per_second": {"r²SCAN+rVV10": [11.8, 12.5, 13.0], "rev-vdW-DF2": [12.5, "at once", "at once"], "optB88-vdW": [11.2, 12.0, 12.6], "spread": [1.3, null, null]}}, "log10_chance_that_a_colliding_molecule_reacts_before_it_leaves": {"r²SCAN+rVV10": [-3.3, -4.2, -4.8], "rev-vdW-DF2": [-6.4, -6.6, -6.8], "optB88-vdW": [-4.3, -5.0, -5.4], "spread": [3.1, 2.4, 2.0]}, "log10_rate_per_site_per_second_if_it_were_the_only_reaction": {"r²SCAN+rVV10": [0.6, 0.1, -0.5], "rev-vdW-DF2": [-2.0, -2.3, -2.5], "optB88-vdW": [-0.1, -0.7, -1.1], "spread": [2.6, 2.4, 2.0]}}]}}, "on_the_layer_with_one_molecule_missing": {"the_layer_alone": {"room_above_the_roomiest_site_Å": 4.0, "loewdin_charges_e": {"mean of all atoms": 0.1}, "work_function_eV": 3.25, "dipole_e_Å": 1.47}, "binding": {"value": {"quantity": "adsorption energy of the whole precursor, which is negative where it binds", "eV": {"r²SCAN+rVV10": -2.11, "optB88-vdW": -1.74, "rev-vdW-DF2": -1.71}, "agreement": "The slab's 3 methods with dispersion agree on the sign, and span 0.40 eV, or 19% of r²SCAN+rVV10's value."}, "held_by": "bonding of its Al to the face's W and bonding of its C to the face's W", "shortest_distances_Å": {"its Al to the face's W": 2.79}, "height_of_its_Al_above_the_undisturbed_layer's_highest_heavy_atom_Å": -0.1}, "reactions": [{"sort": "scission of its Al–Et bond", "equation": "AlEt₃ → AlEt₂* + Et*", "outcome": "DFT converged a saddle, which in the learned potential leads from the whole precursor to the products. On the way in between the inhibitors, the potential found no hump that lay above both its own top of the reaction and a level 1.1 eV under the gas.", "values": [{"quantity": "energy of the saddle, from the layer and the gas apart", "eV": {"r²SCAN+rVV10": -1.74, "optB88-vdW": -1.4, "rev-vdW-DF2": -1.39}, "agreement": "The slab's 3 methods with dispersion agree on the sign, and span 0.35 eV, or 20% of r²SCAN+rVV10's value."}, {"quantity": "barrier, from the bound precursor to the saddle", "eV": {"r²SCAN+rVV10": 0.37, "optB88-vdW": 0.33, "rev-vdW-DF2": 0.32}, "agreement": "The slab's 3 methods with dispersion span 0.05 eV, or 14% of r²SCAN+rVV10's value."}, {"quantity": "that top less the same reaction's on the clean face, each from its own reactants apart, in its own cell and at its own best site, which needn't be the same one", "eV": {"r²SCAN+rVV10": 0.98, "optB88-vdW": 0.75, "rev-vdW-DF2": 0.87}, "agreement": "The slab's 3 methods with dispersion agree on the sign, and span 0.23 eV, or 23% of r²SCAN+rVV10's value."}, {"quantity": "reaction energy with all the products on the surface, from the layer and the gas apart", "eV": {"r²SCAN+rVV10": -2.24, "optB88-vdW": -1.86, "rev-vdW-DF2": -1.87}, "agreement": "The slab's 3 methods with dispersion agree on the sign, and span 0.38 eV, or 17% of r²SCAN+rVV10's value."}], "states": [{"state": "the reaction's top", "energy_eV": -1.74, "lengths_Å": {"Al124–C126": 2.41, "Al124–W77": 2.81, "C126–W76": 3.24}, "height_of_its_Al_above_the_undisturbed_layer's_highest_heavy_atom_Å": -0.2, "bonded_neighbours_Å": {"W76": "10 W at 2.64 to 3.20", "W77": "C126 2.42, 10 W at 2.69 to 3.22, Al124 2.81", "Al124": "C140 2.02, C133 2.02, C126 2.41, W82 2.70, W77 2.81, W78 2.83", "C126": "H131 1.10, H130 1.11, C125 1.53, Al124 2.41, W77 2.42"}, "loewdin_charges_e": {"W76": 0.2, "W77": 0.29, "Al124": 0.31, "C126": -0.53, "mean of all atoms": 0.09}, "work_function_eV": 3.35, "dipole_e_Å": 1.39}, {"state": "the products on the surface", "energy_eV": -2.24, "lengths_Å": {"Al124–C126": 3.48, "Al124–W77": 3.21, "C126–W76": 2.5}, "height_of_its_Al_above_the_undisturbed_layer's_highest_heavy_atom_Å": -0.2, "bonded_neighbours_Å": {"W76": "H130 2.02, C126 2.50, 10 W at 2.66 to 3.18", "W77": "C126 2.27, 10 W at 2.67 to 3.20, Al124 3.21", "Al124": "C140 2.01, C133 2.02, W78 2.62, W82 2.89, W66 3.07, W77 3.21", "C126": "H131 1.09, H130 1.15, C125 1.53, W77 2.27, W76 2.50"}, "bader_charges_e": {"W76": 0.22, "W77": 0.29, "Al124": 1.9, "C126": -0.38}, "loewdin_charges_e": {"W76": 0.26, "W77": 0.32, "Al124": 0.19, "C126": -0.52, "mean of all atoms": 0.09}, "work_function_eV": 3.38, "dipole_e_Å": 1.36}], "positions_Å": {"the reaction's top": "W76 10.27 1.67 12.59; W77 10.03 4.34 12.79; W78 9.82 7.13 12.71; W82 12.52 5.51 12.56; Al124 11.15 5.87 14.86; C125 9.05 3.70 16.19; C126 10.15 3.69 15.12; H127 9.39 3.22 17.11; H128 8.72 4.70 16.46; H129 8.18 3.15 15.84; H130 10.25 2.64 14.80; H131 11.12 3.80 15.63; C132 10.41 8.28 16.63; C133 9.88 7.23 15.65; H134 11.00 9.05 16.13; H135 9.59 8.79 17.15; H136 11.05 7.84 17.40; H137 9.22 6.55 16.21; H138 9.19 7.73 14.94; C139 11.97 5.24 17.68; C140 12.53 5.73 16.33; H141 11.01 5.69 17.92; H142 11.82 4.16 17.67; H143 12.65 5.46 18.51; H144 13.43 5.16 16.12; H145 12.88 6.77 16.43"}}], "not_searched": ["No further reaction was searched, since in the learned potential the precursor reacts freely with the face itself."], "rates": {"celsius": [150, 250, 350], "gas_pressure_Pa": 10, "log10_collisions_with_a_site_per_second": [4.4, 4.3, 4.3], "the_whole_molecule": {"vibrations": "estimated", "entropy_of_adsorption_J_per_mol_K_at_250_C_and_1_bar": -254, "desorption": {"log10_prefactor_per_second_at_250_C": 21.4, "arrhenius_activation_energy_eV_at_250_C": {"r²SCAN+rVV10": 2.04, "rev-vdW-DF2": 1.64, "optB88-vdW": 1.67}, "log10_rate_constant_per_second": {"r²SCAN+rVV10": [-2.9, 1.7, 4.9], "rev-vdW-DF2": [1.8, 5.6, 8.1], "optB88-vdW": [1.5, 5.4, 7.9], "spread": [4.7, 3.9, 3.2]}}, "log10_share_of_sites_taken_if_it_did_not_react": {"r²SCAN+rVV10": [0.0, 0.0, -0.7], "rev-vdW-DF2": [0.0, -1.3, -3.8], "optB88-vdW": [0.0, -1.1, -3.6], "spread": [0.0, 1.3, 3.1]}}, "reactions": [{"equation": "AlEt₃ → AlEt₂* + Et*", "note": "By r²SCAN+rVV10 at 150 °C its product mostly falls back, so its rate rests on the assumed further step, and would be higher if that is quicker, as when its parts move apart on the metal or one of them desorbs.", "vibrations": "estimated", "over_its_transition_state_from_the_bound_molecule": {"log10_prefactor_per_second_at_250_C": 12.6, "arrhenius_activation_energy_eV_at_250_C": {"r²SCAN+rVV10": 0.36, "rev-vdW-DF2": 0.31, "optB88-vdW": 0.32}, "log10_rate_constant_per_second": {"r²SCAN+rVV10": [8.3, 9.1, 9.7], "rev-vdW-DF2": [8.9, 9.6, 10.1], "optB88-vdW": [8.8, 9.5, 10.0], "spread": [0.6, 0.5, 0.4]}}, "log10_reverse_rate_constant_per_second": {"r²SCAN+rVV10": [6.2, 7.4, 8.1], "rev-vdW-DF2": [6.5, 7.6, 8.4], "optB88-vdW": [6.9, 7.9, 8.6], "spread": [0.7, 0.5, 0.5]}, "log10_rate_of_first_reaching_its_product_per_site_per_second": {"r²SCAN+rVV10": [4.4, 4.3, 4.3], "rev-vdW-DF2": [4.4, 4.3, 4.3], "optB88-vdW": [4.4, 4.3, 4.3], "spread": [0.0, 0.0, 0.0]}, "log10_rate_per_site_per_second": {"r²SCAN+rVV10": [2.1, 1.7, 0.8], "rev-vdW-DF2": [2.3, 0.7, -2.1], "optB88-vdW": [1.9, 0.6, -2.2], "spread": [0.4, 1.1, 3.0]}}]}}, "run_times": ["annealing of the layer with the learned potential PET-MAD and D3(BJ), 2 runs (123 to 136 atoms): 211 to 296 s each on 16 vCPUs (AMD EPYC, Intel Xeon).", "search for the precursor's poses on the layer with the learned potential PET-MAD and D3(BJ), 2 runs (145 to 158 atoms): 530 to 1,054 s each on 16 vCPUs (AMD EPYC, Intel Xeon).", "search for the precursor's reaction in the layer with the learned potential PET-MAD and D3(BJ), 4 runs (145 to 158 atoms): 2,582 to 4,663 s each on 16 vCPUs (AMD EPYC).", "r²SCAN+rVV10 relaxation of a molecule in the DFT code, with the learned potential PET-MAD choosing the steps, 2 runs (8 to 22 atoms): 22 to 40 s each on 8 vCPUs (AMD EPYC).", "r²SCAN+rVV10 single point of a molecule in the DFT code, with a search for lower electronic states, 2 runs (8 to 22 atoms): 29 to 35 s each on 8 vCPUs (AMD EPYC, Intel Xeon).", "r²SCAN+rVV10 relaxation, with the learned potential PET-MAD choosing the steps, 15 runs (123 to 158 atoms): 40 to 699 s each on 16 vCPUs (AMD EPYC, Intel Xeon).", "anneals by molecular dynamics, and relaxations with a learned potential, and not DFT, 9 runs (145 to 158 atoms): 67 to 152 s each on one shared H100.", "r²SCAN+rVV10 single point, with a search for lower electronic states, 13 runs (123 to 158 atoms): 584 to 3,630 s each on 16 vCPUs (AMD EPYC, Intel Xeon).", "r²SCAN+rVV10 search for a saddle in the DFT code, with the learned potential PET-MAD choosing the steps, 7 runs (145 to 158 atoms): 273 to 4,644 s each on 16 vCPUs (AMD EPYC, Intel Xeon).", "rev-vdW-DF2 single point, with a search for lower electronic states, 13 runs (123 to 158 atoms): 573 to 1,991 s each on 16 vCPUs (Intel Xeon).", "optB88-vdW single point, with a search for lower electronic states, 13 runs (123 to 158 atoms): 434 to 1,464 s each on 16 vCPUs (AMD EPYC, Intel Xeon).", "rev-vdW-DF2 single point of a molecule in the DFT code, with a search for lower electronic states, 2 runs (8 to 22 atoms): 22 to 35 s each on 8 vCPUs (AMD EPYC, Intel Xeon).", "optB88-vdW single point of a molecule in the DFT code, with a search for lower electronic states, 2 runs (8 to 22 atoms): 21 to 35 s each on 8 vCPUs (AMD EPYC, Intel Xeon)."]}